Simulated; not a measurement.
{"material": "amorphous SiO₂/largely crystalline HfO₂ with an oxide layer of 50% Sn and 50% Sr", "family": "dipole layers between amorphous silica and largely crystalline hafnia", "design": {"dopant": "Sr", "codopant": "Sn", "share": 50}, "added_cations_1e14_per_cm2": {"Sn": 3.63, "Sr": 3.63}, "method": "Learned potentials made this structure. NEP89 quenched the two films, and PET-MAD relaxed them, and then, with every mass set to 25 u, melted the middle of the stack at 5000 K, held it at 3200 K for 4.5 ps, cooled it to 1400 K in 9 ps and then to 100 K, and relaxed it. r²SCAN at 500 eV (PAW, Γ point, dipole correction) then relaxed it for up to 12 steps, towards 0.12 eV/Å. Atoms tagged 0 stayed where the potentials put them, and those tagged 2 moved as one body. The undoped stacks' and crystalline oxides' values were calculated beforehand in the DFT code, with the same PAW files. A threshold shift is the vacuum step of a blank, which is the same stack with a layer of HfO₂, less this stack's.", "check_against_measurements": "This method missed its check: for six elements, differences between mean shifts were 0.32 V off, where 0.25 was allowed and predicting no change gives 0.44. That supports a large change's direction, and not its size. The other quantities are unchecked. No measured shift was compared for Sn. Measured with Sr alone, in other stacks: the most negative of five caps of unknown dose (Kirsch et al., Applied Physics Letters, 2008), whose shifts were 0.25 to 0.6 V in size (Sivasubramani et al., VLSI Symposium 2007).", "limits": "There is no silicon channel, gate metal or fixed charge, and the layer was put at the interface by hand. The potentials have no explicit long-range electrostatics. PET-MAD's energies favour large dipoles more than r²SCAN's do, so it probably exaggerates differences between layers. The slab's free faces can set its gap. The melt's height is fixed by an assumed volume for each oxide, which the added thickness mostly repeats.", "note": "This is one small glass. Its step scatters from glass to glass by 0.6 to 1.2 V, depending on the layer, so only the mean of many is a prediction. A state's shares are as the DFT code divides it among the atoms, and another division would give other shares.", "zero_of_the_shifts": "The blank only adds HfO₂ to HfO₂, which should shift nothing, yet its vacuum step lies 0.26 ± 0.05 V from that of the stack with no layer, for an unknown cause. So the zero of these shifts is unsure by about that much, and those from the blank were mostly more negative than the measured ones.", "threshold_shift_of_all_cells_V": {"mean": -0.624, "standard_error": 0.077, "cells": 123, "mean_from_the_stack_with_no_layer": -0.378}, "r2SCAN": {"vacuum_step_hafnia_less_silica_eV": -0.21, "slab_gap_eV": 3.226, "highest_filled_state_shares": {"Si": 0.0, "O": 0.94, "Hf": 0.05, "Sr": 0.01, "Sn": 0.0}, "lowest_empty_state_shares": {"Si": 0.03, "O": 0.61, "Hf": 0.05, "Sr": 0.06, "Sn": 0.26}, "threshold_shift_V": -1.182, "largest_force_left_eV_per_angstrom": 0.247, "dopants": {"Sn": {"effective_coordination_number": 4.51, "oxygen_bond_angstrom": 2.008, "share_of_its_oxygens_on_Si": 0.13, "share_of_its_oxygens_on_Hf": 0.6}, "Sr": {"effective_coordination_number": 5.73, "oxygen_bond_angstrom": 2.533, "share_of_its_oxygens_on_Si": 0.1, "share_of_its_oxygens_on_Hf": 0.76}}, "Si_O_Si_bridges": 48, "oxygens_on_one_Si": 1, "O_O_bonds": 0}, "structure_from_the_learned_potentials": {"cell_angstrom": [10.5, 10.5, 29.0], "elements": "Si O O O O O O O O O Si Si O Si O O O O O Si O O Si Si Si O O Si O O O O O Si Si Si Si O O O Si O Si O O Si O Si O O O O O O O Si Si O O Si O Si Si O O Si O O O O O Si Hf Hf O Hf Hf O O O Hf O Hf O O O O O O O O O O O Hf Hf O O O O O O O O O O O Hf O O O Hf O Hf Hf O Hf O O Hf O Hf Hf O O Hf O O Hf O O Hf Hf O Hf O O O Hf O Hf O O Hf Sr O Sr O O Sn O O Sr O Sn O Sn O O Sr O O O Sn", "tags": "01001000000011111010000110011010001111010101011010101011001001100001111011121212221222222221112211222112122112121211121212221112211121211112122111111111111111111111", "positions_angstrom": [[1.001, 0.464, 6.099], [0.781, 9.293, 9.879], [0.733, 9.462, 5.472], [10.414, 1.648, 5.757], [0.59, 7.686, 11.927], [9.079, 9.995, 8.436], [3.467, 5.588, 7.311], [7.79, 6.24, 5.111], [2.524, 7.428, 5.486], [0.857, 7.606, 7.424], [3.625, 1.691, 6.562], [9.263, 5.832, 5.693], [9.16, 1.916, 12.175], [4.211, 9.571, 11.445], [4.89, 1.85, 9.962], [7.67, 4.108, 12.074], [7.325, 6.652, 11.499], [1.061, 4.887, 7.66], [1.382, 1.908, 14.193], [0.24, 6.236, 8.053], [2.949, 3.075, 7.049], [9.174, 3.035, 7.79], [0.988, 7.881, 5.821], [8.166, 5.318, 11.126], [2.373, 3.759, 11.088], [4.939, 6.402, 5.162], [7.831, 2.153, 5.733], [0.097, 1.495, 11.493], [0.27, 6.384, 9.648], [4.55, 7.909, 7.243], [1.192, 2.688, 11.423], [6.599, 3.22, 7.79], [0.977, 0.293, 7.704], [2.572, 4.368, 7.923], [7.734, 2.535, 11.641], [0.051, 10.419, 8.958], [0.54, 6.22, 11.221], [7.437, 9.014, 10.297], [10.41, 6.859, 5.101], [5.368, 8.493, 11.897], [3.802, 6.824, 6.278], [7.78, 2.375, 10.026], [9.294, 2.764, 6.167], [8.101, 4.838, 9.571], [5.089, 1.95, 5.895], [6.434, 7.842, 10.837], [2.706, 3.994, 9.505], [7.906, 3.385, 8.768], [8.641, 3.928, 18.094], [3.947, 0.714, 7.796], [4.231, 0.529, 12.164], [9.305, 6.053, 7.318], [10.337, 1.183, 9.933], [6.349, 5.993, 7.273], [1.785, 5.23, 11.583], [4.783, 1.952, 11.579], [7.565, 9.588, 8.766], [6.233, 4.165, 5.336], [0.614, 0.036, 12.165], [6.339, 5.727, 5.666], [6.504, 0.295, 8.541], [4.973, 0.554, 9.001], [1.178, 9.134, 11.443], [2.498, 0.951, 5.651], [7.126, 8.416, 7.748], [6.422, 2.822, 6.203], [9.533, 4.225, 5.441], [9.655, 5.565, 11.791], [5.675, 7.169, 9.572], [3.741, 3.201, 11.819], [4.472, 9.773, 9.859], [5.906, 7.376, 7.978], [1.816, 2.821, 19.77], [8.858, 2.692, 19.763], [1.444, 3.829, 17.935], [8.792, 6.984, 23.47], [5.318, 7.896, 19.743], [1.788, 8.239, 21.886], [3.513, 9.407, 20.252], [1.791, 0.264, 22.081], [3.54, 9.651, 22.37], [5.29, 8.239, 21.888], [8.443, 9.194, 16.038], [0.044, 5.835, 23.894], [3.54, 3.028, 23.841], [8.791, 5.512, 22.084], [0.041, 8.274, 23.843], [5.289, 2.988, 21.885], [7.037, 3.027, 23.84], [7.04, 8.277, 23.846], [3.542, 0.588, 23.894], [10.494, 9.127, 20.002], [3.487, 4.077, 20.187], [6.275, 2.715, 15.217], [3.541, 4.4, 22.37], [0.041, 9.649, 22.372], [3.801, 0.202, 16.356], [9.156, 10.446, 14.604], [0.041, 3.026, 23.839], [7.04, 0.587, 23.899], [1.791, 2.989, 21.885], [7.025, 1.659, 19.944], [0.023, 4.13, 20.164], [3.541, 5.837, 23.897], [3.628, 6.873, 19.808], [8.79, 8.239, 21.888], [5.293, 0.263, 22.08], [0.23, 0.193, 18.376], [3.353, 3.248, 16.105], [5.29, 5.514, 22.081], [10.254, 4.021, 15.844], [7.04, 9.65, 22.374], [2.04, 9.214, 18.144], [1.792, 6.984, 23.468], [5.284, 2.844, 19.759], [8.161, 8.974, 18.1], [6.958, 0.141, 18.539], [8.79, 0.263, 22.085], [5.296, 1.467, 18.085], [5.291, 1.734, 23.468], [7.012, 6.816, 20.217], [8.79, 1.735, 23.47], [5.29, 6.984, 23.47], [7.039, 5.838, 23.894], [1.913, 1.29, 18.334], [3.61, 0.162, 18.544], [5.747, 6.754, 18.019], [0.041, 0.587, 23.895], [1.792, 1.736, 23.468], [8.931, 6.424, 18.583], [1.193, 6.592, 18.597], [1.979, 7.96, 19.795], [7.039, 4.4, 22.37], [0.078, 1.555, 19.985], [0.042, 4.4, 22.369], [5.26, 9.372, 18.355], [7.102, 4.147, 20.308], [5.611, 4.065, 18.214], [8.636, 8.031, 19.773], [1.793, 5.514, 22.078], [10.39, 5.203, 17.793], [3.537, 8.278, 23.84], [8.79, 2.989, 21.886], [7.088, 5.379, 18.707], [3.585, 5.333, 17.824], [7.063, 9.412, 20.268], [9.149, 5.923, 14.486], [6.962, 10.488, 16.416], [3.643, 1.6, 19.997], [0.608, 0.17, 14.72], [3.196, 7.157, 16.302], [0.311, 1.227, 16.48], [8.424, 2.192, 15.999], [0.106, 6.52, 16.194], [4.823, 1.866, 16.078], [6.307, 1.994, 12.167], [1.455, 7.985, 16.436], [8.826, 1.083, 18.252], [2.754, 8.956, 11.685], [5.191, 8.39, 16.084], [10.368, 9.243, 16.828], [1.536, 8.969, 14.639], [7.659, 7.625, 15.244], [1.41, 2.872, 16.019]]}, "structure_after_r2SCAN": {"cell_angstrom": [10.5, 10.5, 29.0], "elements": "Si O O O O O O O O O Si Si O Si O O O O O Si O O Si Si Si O O Si O O O O O Si Si Si Si O O O Si O Si O O Si O Si O O O O O O O Si Si O O Si O Si Si O O Si O O O O O Si Hf Hf O Hf Hf O O O Hf O Hf O O O O O O O O O O O Hf Hf O O O O O O O O O O O Hf O O O Hf O Hf Hf O Hf O O Hf O Hf Hf O O Hf O O Hf O O Hf Hf O Hf O O O Hf O Hf O O Hf Sr O Sr O O Sn O O Sr O Sn O Sn O O Sr O O O Sn", "tags": "01001000000011111010000110011010001111010101011010101011001001100001111011121212221222222221112211222112122112121211121212221112211121211112122111111111111111111111", "positions_angstrom": [[1.001, 0.464, 6.099], [0.806, 9.213, 9.791], [0.733, 9.462, 5.472], [10.414, 1.648, 5.757], [0.569, 7.564, 11.856], [9.079, 9.995, 8.436], [3.467, 5.588, 7.311], [7.79, 6.24, 5.111], [2.524, 7.428, 5.486], [0.857, 7.606, 7.424], [3.625, 1.691, 6.562], [9.263, 5.832, 5.693], [9.066, 1.89, 12.145], [4.171, 9.533, 11.416], [4.864, 1.811, 9.998], [7.569, 4.076, 12.001], [7.302, 6.62, 11.5], [1.061, 4.887, 7.66], [0.522, 1.568, 13.595], [0.24, 6.236, 8.053], [2.949, 3.075, 7.049], [9.174, 3.035, 7.79], [0.988, 7.881, 5.821], [8.118, 5.285, 11.066], [2.388, 3.705, 11.073], [4.939, 6.402, 5.162], [7.831, 2.153, 5.733], [0.152, 1.441, 11.8], [0.23, 6.314, 9.636], [4.55, 7.909, 7.243], [1.262, 2.618, 11.425], [6.599, 3.22, 7.79], [0.977, 0.293, 7.704], [2.572, 4.368, 7.923], [7.698, 2.482, 11.578], [0.059, 10.448, 9.017], [0.51, 6.104, 11.205], [7.422, 8.994, 10.29], [10.41, 6.859, 5.101], [5.334, 8.463, 11.882], [3.802, 6.824, 6.278], [7.754, 2.353, 9.977], [9.294, 2.764, 6.167], [8.055, 4.848, 9.516], [5.089, 1.95, 5.895], [6.421, 7.833, 10.838], [2.741, 3.986, 9.495], [7.906, 3.385, 8.768], [7.774, 3.605, 17.613], [3.947, 0.714, 7.796], [4.182, 0.479, 12.169], [9.305, 6.053, 7.318], [10.406, 1.112, 10.113], [6.349, 5.993, 7.273], [1.769, 5.157, 11.566], [4.762, 1.914, 11.626], [7.565, 9.588, 8.766], [6.233, 4.165, 5.336], [0.415, -0.251, 12.126], [6.339, 5.727, 5.666], [6.504, 0.295, 8.541], [4.968, 0.543, 9.009], [1.132, 8.994, 11.359], [2.498, 0.951, 5.651], [7.126, 8.416, 7.748], [6.422, 2.822, 6.203], [9.533, 4.225, 5.441], [9.604, 5.448, 11.723], [5.677, 7.148, 9.566], [3.767, 3.198, 11.827], [4.464, 9.748, 9.841], [5.906, 7.376, 7.978], [0.968, 2.462, 19.312], [7.986, 2.358, 19.288], [0.619, 3.471, 17.455], [7.94, 6.64, 23.004], [4.473, 7.576, 19.278], [0.936, 7.895, 21.419], [2.68, 9.07, 19.779], [0.939, -0.08, 21.614], [2.689, 9.307, 21.903], [4.439, 7.895, 21.421], [7.601, 8.876, 15.576], [-0.808, 5.491, 23.427], [2.689, 2.684, 23.374], [7.939, 5.168, 21.618], [-0.811, 7.93, 23.376], [4.437, 2.644, 21.418], [6.185, 2.683, 23.373], [6.188, 7.933, 23.379], [2.69, 0.244, 23.428], [9.64, 8.813, 19.531], [2.629, 3.726, 19.708], [5.356, 2.346, 14.663], [2.689, 4.055, 21.903], [-0.811, 9.305, 21.906], [2.9, -0.092, 15.883], [8.39, 10.064, 14.101], [-0.81, 2.682, 23.372], [6.188, 0.243, 23.432], [0.939, 2.645, 21.418], [6.176, 1.31, 19.459], [-0.837, 3.808, 19.643], [2.69, 5.493, 23.43], [2.793, 6.538, 19.356], [7.938, 7.895, 21.421], [4.441, -0.081, 21.614], [-0.653, -0.154, 17.946], [2.475, 2.93, 15.523], [4.438, 5.169, 21.614], [9.369, 3.664, 15.362], [6.188, 9.306, 21.908], [1.196, 8.854, 17.692], [0.94, 6.64, 23.001], [4.433, 2.511, 19.294], [7.366, 8.677, 17.637], [6.109, -0.192, 18.059], [7.938, -0.081, 21.618], [4.443, 1.146, 17.595], [4.44, 1.39, 23.001], [6.155, 6.482, 19.76], [7.939, 1.391, 23.003], [4.438, 6.64, 23.004], [6.187, 5.494, 23.428], [1.029, 0.916, 17.918], [2.754, -0.176, 18.069], [4.913, 6.438, 17.552], [-0.81, 0.243, 23.428], [0.94, 1.392, 23.001], [8.082, 6.099, 18.147], [0.336, 6.241, 18.216], [1.153, 7.622, 19.364], [6.188, 4.056, 21.903], [-0.807, 1.224, 19.533], [-0.81, 4.056, 21.902], [4.414, 9.048, 17.865], [6.254, 3.801, 19.834], [4.767, 3.73, 17.745], [7.776, 7.703, 19.322], [0.942, 5.17, 21.611], [9.546, 4.847, 17.438], [2.685, 7.934, 23.373], [7.938, 2.644, 21.419], [6.237, 5.057, 18.251], [2.742, 4.993, 17.407], [6.206, 9.073, 19.784], [8.294, 5.558, 14.159], [6.123, 10.166, 15.923], [2.807, 1.253, 19.518], [-0.165, -0.246, 14.329], [2.366, 6.78, 15.904], [-0.45, 0.934, 15.955], [7.544, 1.834, 15.457], [-0.698, 6.157, 15.82], [3.94, 1.552, 15.616], [6.307, 1.918, 12.145], [0.636, 7.614, 16.064], [7.985, 0.78, 17.731], [2.721, 8.902, 11.644], [4.329, 8.025, 15.609], [9.545, 8.945, 16.328], [0.894, 8.651, 14.352], [6.814, 7.296, 14.846], [0.545, 2.613, 15.513]]}, "run_times": ["melt and quench of 2 cells with the learned potential PET-MAD, 64 runs (164 atoms): 2,154 to 6,388 s each on 4 vCPUs (AMD EPYC, Intel Xeon).", "r²SCAN relaxation, 127 runs (164 atoms): 113 to 1,072 s each on 16 vCPUs (AMD EPYC, Intel Xeon).", "HSE06 single point, 3 runs (164 atoms): 432 to 1,224 s each on 16 vCPUs (AMD EPYC, Intel Xeon)."]}